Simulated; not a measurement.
{"formula": "Sr2PdGa3Ge4", "space_group": "P-4m2", "property": "electric field gradients and quadrupole couplings", "method": {"name": "r²SCAN", "program": "our DFT code", "known_error": "In our tests on 74 crystals, 83 quadrupole couplings of various elements lay typically 10% from the measured ones, and within 25% four times in five, though small ones can be far off."}, "notes": ["The gradients are for atoms at rest. Vzz is the tensor's principal value of largest size. A coupling is the size of eQVzz/h, for the isotope's tabulated quadrupole moment Q (Stone, IAEA, INDC(NDS)-0833, 2021). A site's number counts its element's sites in the structure's order.", "The gradient at Pd is what is left of large parts that cancel. In our repeats of gradients over 0.3 × 10²¹ V/m² that passed our other checks, our DFT code's and VASP's sizes differed by over a quarter at 3 of 36 sites of Pd and 12 of 55 of Pt."], "caution": "Some of these results are doubtful; see the notes after them.", "structure": {"cell": {"a": 4.522, "c": 10.273}, "sites": [["Sr", "2g", 0, 0.5, 0.2455], ["Pd", "1a", 0, 0, 0], ["Ga", "1b", 0.5, 0.5, 0], ["Ga", "2g", 0, 0.5, 0.627], ["Ge", "1c", 0.5, 0.5, 0.5], ["Ge", "1d", 0, 0, 0.5], ["Ge", "2g", 0, 0.5, 0.8725]], "relaxed_in": "r²SCAN", "starting_structure": "a calculated one from the Alexandria database"}, "values": {"sites": {"Sr": {"Vzz_1e21_V_per_m2": -1.6, "asymmetry": 0.86, "isotope": "87Sr", "quadrupole_coupling_size_MHz": 11.8, "highest_NQR_line_MHz": 1.85}, "Pd": {"Vzz_1e21_V_per_m2": -3.3, "asymmetry": 0.0, "isotope": "105Pd", "quadrupole_coupling_size_MHz": 52.7, "highest_NQR_line_MHz": 15.8}, "Ga1": {"Vzz_1e21_V_per_m2": -4.96, "asymmetry": 0.0, "Vzz_axis": "along c", "isotope": "69Ga", "quadrupole_coupling_size_MHz": 20.5, "highest_NQR_line_MHz": 10.3}, "Ga2": {"Vzz_1e21_V_per_m2": -2.73, "asymmetry": 0.3, "Vzz_axis": "along c (towards a neighbouring Ge)", "isotope": "69Ga", "quadrupole_coupling_size_MHz": 11.3, "highest_NQR_line_MHz": 5.72}, "Ge1": {"Vzz_1e21_V_per_m2": -8.57, "asymmetry": 0.0, "isotope": "73Ge", "quadrupole_coupling_size_MHz": 40.6, "highest_NQR_line_MHz": 6.77}, "Ge2": {"Vzz_1e21_V_per_m2": -10.7, "asymmetry": 0.0, "isotope": "73Ge", "quadrupole_coupling_size_MHz": 50.5, "highest_NQR_line_MHz": 8.42}, "Ge3": {"Vzz_1e21_V_per_m2": -7.45, "asymmetry": 0.32, "isotope": "73Ge", "quadrupole_coupling_size_MHz": 35.3, "highest_NQR_line_MHz": 5.83}}}, "ground_state": {"method": "r²SCAN", "program": "our DFT code", "energy_above_hull_meV_per_atom": 82, "magnetic_order": "none"}, "notes_on_the_results": {"notes": ["By Löwdin's projections, Ga1's p orbital along the axis of Vzz holds 0.75 electrons, and the two across it 0.65 each on average; Ga2's p orbital along the axis of Vzz holds 0.73 electrons, and the two across it 0.71 each on average. These counts move charge from anions to cations, so they compare only between sites with like neighbours, and to about 0.03 electron. In our tests an imbalance of under 0.2 electron followed the gradient poorly.", "At Sr, Pd, Ge1, Ge2 and Ge3, a coarser mesh of k-points may change the gradient by up to a quarter, or by 0.04 × 10²¹ V/m² where it is small.", "Where the asymmetry is near 1, Vzz's sign and axis say little."]}, "run_times": {"this_property": ["Our DFT code, r²SCAN single point with electric field gradients, 2 runs (10 atoms): 21 s (968 k-points) and 27 s (1,960 k-points) on 16 vCPUs (AMD EPYC).", "Our DFT code, r²SCAN single point (10 atoms, 432 k-points): 24 s on 4 vCPUs (AMD EPYC).", "Together these used 14 vCPU-minutes."]}}